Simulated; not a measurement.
{"formula": "AuIn5S8", "space_group": "F-43m", "property": "Bader charges", "method": {"name": "r²SCAN, with Bader's analysis of the density", "program": "our DFT code", "known_error": "In our tests on over 100 crystals, our DFT code's and VASP's mean charges of an element differed by 0.01 e in the median, and by about 0.3 e at most, in perchlorates, where our DFT code's match a calculation with all the electrons."}, "notes": ["Sites are numbered by element in the order of the structure's list, and are given only where an element's atoms differ by 0.05 e or more.", "A Bader charge is not an oxidation state: in a salt it's usually smaller, and in an alloy it also counts how the atoms share the space.", "Our own script averages the atoms' charges, and gives any maximum of the density on a bond between two like atoms of a non-metal or metalloid to those atoms.", "The values leave out spin–orbit coupling.", "The remaining notes are on the crystal's structure and ground state.", "The ground state's two gaps alone don't show whether spin–orbit coupling has inverted the bands."], "caution": "The crystal's structure or ground state is in some doubt; see the notes after the results.", "structure": {"cell": {"a": 10.857}, "sites": [["Au", "4a", 0, 0, 0], ["In", "4c", 0.25, 0.25, 0.25], ["In", "16e", 0.6305, 0.6305, 0.6305], ["S", "16e", 0.3838, 0.3838, 0.3838], ["S", "16e", 0.8684, 0.8684, 0.8684]], "relaxed_in": "r²SCAN", "starting_structure": "a calculated one from the Alexandria database"}, "values": {"mean_charges_e": {"Au": 0.23, "In": 1.43, "S": -0.92}, "charges_of_unlike_sites_e": {"S1": -0.97, "S2": -0.88}, "mean_basin_volumes_Å3": {"Au": 26.1, "In": 16.1, "S": 26.6}}, "ground_state": {"method": "r²SCAN", "program": "our DFT code", "energy_above_hull_meV_per_atom": 22, "magnetic_order": "none"}, "notes_on_the_results": {"notes": ["The remaining notes are on the crystal's structure and ground state.", "In r²SCAN, a gap as narrow as this crystal's is often half the real one, or less."]}, "run_times": {"this_property": ["Our DFT code, r²SCAN single point with Bader charges (14 atoms, 5×5×5 k-mesh): 15 s on 4 vCPUs (AMD EPYC)."]}}